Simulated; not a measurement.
{"material": "amorphous As₁₉Si₁₈Se₄₅Te₁₈", "nominal_atomic_percent": {"As": 19.0, "Se": 45.0, "Si": 18.0, "Te": 18.0}, "how_its_cells_were_made": "A learned potential (a NEP) cooled 6 melts of about 100 atoms (starting temperature 1200 K) at 0.7 K/ps, under 0.3 GPa, and another, PET-MAD, annealed them. VASP, in r²SCAN+rVV10 without spin, then relaxed each glass's atoms and volume at 0 K. The melts were cooled under a load, which was chosen to bring six trial glasses near their measured densities. So fast a quench leaves more disorder than a real glass has, and the composition may really crystallise or unmix.", "cell": "Number 4 of 6. One cell's values scatter about the glass's.", "atoms_in_the_cell": {"As": 20, "Se": 46, "Si": 18, "Te": 18}, "structure": {"method": "A learned potential's quench, last relaxed in r²SCAN+rVV10 by our DFT code.", "cubic_cell_side_angstrom": 14.773, "positions_angstrom": {"As": [[0.25, 10.17, 1.12], [1.17, 7.48, 12.39], [4.28, 5.86, 7.29], [14.69, 5.88, 9.65], [4.71, 7.52, 11.79], [5.69, 11.76, 1.54], [13.25, 3.24, 8.1], [6.28, 12.11, 8.11], [10.99, 9.18, 4.12], [4.86, 4.67, 1.84], [7.83, 7.03, 2.83], [3.2, 10.66, 13.53], [5.12, 2.58, 8.06], [1.9, 5.44, 11.07], [9.33, 2.09, 7.46], [4.08, 4.72, 14.16], [1.98, 1.67, 11.42], [0.7, 3.63, 12.25], [2.03, 2.49, 0.7], [8.93, 3.12, 9.72]], "Se": [[6.76, 0.08, 5.6], [2.16, 10.83, 7.09], [9.12, 12.02, 14.75], [5.32, 9.96, 8.75], [12.85, 12.73, 14.69], [5.75, 7.95, 1.94], [1.08, 12.66, 3.92], [3.77, 7.15, 13.99], [12.93, 2.01, 0.15], [14.35, 9.4, 5.26], [13.99, 13.82, 10.27], [7.3, 2.89, 1.17], [10.64, 12.89, 9.12], [2.69, 9.14, 3.73], [10.93, 14.69, 12.39], [10.11, 0.43, 1.06], [11.07, 6.12, 9.07], [2.95, 5.78, 2.82], [9.8, 4.03, 6.09], [9.22, 12.88, 3.74], [8.15, 11.46, 6.73], [10.47, 3.8, 2.45], [12.71, 0.08, 3.49], [13.71, 13.02, 6.63], [11.89, 11.01, 11.77], [12.13, 11.11, 3.17], [7.22, 12.38, 10.34], [11.46, 9.08, 0.01], [9.55, 3.68, 13.37], [2.73, 8.63, 10.92], [7.53, 4.95, 8.92], [8.98, 7.61, 6.65], [14.0, 3.72, 3.0], [3.89, 2.47, 2.21], [14.08, 7.85, 10.8], [9.1, 9.32, 9.97], [11.74, 7.06, 3.24], [8.59, 6.54, 0.57], [12.49, 5.58, 14.56], [5.46, 7.34, 5.52], [6.16, 9.4, 12.44], [1.11, 0.54, 1.8], [3.98, 4.04, 9.49], [12.04, 9.63, 8.07], [6.07, 4.55, 12.79], [0.06, 7.8, 1.26]], "Si": [[1.75, 8.93, 5.83], [10.89, 10.71, 9.73], [8.63, 13.58, 1.62], [5.54, 10.9, 10.83], [7.3, 12.71, 4.97], [11.93, 13.17, 11.01], [9.06, 4.34, 0.74], [0.4, 11.48, 5.76], [9.32, 5.59, 7.66], [10.33, 8.18, 8.42], [12.58, 7.45, 1.15], [12.44, 3.91, 1.32], [12.7, 10.71, 1.02], [10.75, 13.57, 14.37], [13.89, 1.55, 2.19], [7.39, 2.88, 13.65], [14.48, 14.25, 4.85], [4.26, 7.48, 3.65]], "Te": [[1.04, 1.6, 5.37], [5.35, 11.37, 4.13], [1.72, 6.64, 6.87], [8.65, 9.49, 2.99], [0.59, 10.67, 13.34], [4.31, 3.7, 5.81], [0.48, 14.52, 12.41], [6.25, 14.33, 1.48], [0.75, 1.81, 8.07], [3.72, 0.24, 8.13], [3.45, 1.31, 13.59], [11.75, 1.17, 7.93], [7.13, 0.54, 12.79], [4.19, 0.15, 5.44], [7.13, 1.25, 10.08], [13.27, 3.58, 10.77], [3.63, 12.36, 11.58], [3.18, 12.11, 0.95]]}}, "density": {"method": "The volume that VASP's r²SCAN+rVV10 gave after the learned potential's quench.", "known_error": "It was about 4% under the measured density in 32 chalcogenide glasses and films.", "g_per_cm3": 4.09}, "thermal_conductivity": {"method": "Calculated by the harmonic theory of Allen and Feldman, in r²SCAN+rVV10 without spin, by our plane-wave PAW DFT code. That relaxed the cell's atoms again at its volume, to 0.003 eV/Å, and found its force constants by perturbation theory, at 300 eV and Γ. They were interpolated to 4×4×4 wavevectors, with the long-ranged forces of the Born charges. A mode's diffusivity sums its couplings to the others by the heat flux, and we gave that sum's delta function a Gaussian's standard deviation of 0.4 meV, which is four spacings of the lower half of the modes. The modes have Bose–Einstein statistics, and the structure is frozen at every temperature. Anharmonicity, the long free paths of sound waves, any electrons' heat and a film's interfaces are left out.", "known_error": "It usually reads low, and it failed its check on changes. For about 35 chalcogenide glasses and films at room temperature, it gave a median of about 0.75 of the measured value, and 0.6 to 1.15 for eight in ten. Most bulk selenides read about 0.7, as did Ge₂Sb₂Te₅, the best-measured film, while one laboratory's films and two Te-rich glasses mostly read high. It followed the changes among bulk Ge–Ga–Se glasses, but among like tellurides it did worse than assuming none. Other temperatures are unchecked, and many such glasses soften or crystallise below 600 K.", "at_300_k_w_per_m_k": 0.131, "along_x_y_and_z_at_300_k_w_per_m_k": [0.132, 0.153, 0.107], "by_temperature_w_per_m_k": {"100 K": 0.115, "150 K": 0.123, "200 K": 0.127, "250 K": 0.129, "300 K": 0.131, "400 K": 0.132, "500 K": 0.133, "600 K": 0.133}}, "dielectric_response": {"method": "Perturbation theory in r²SCAN+rVV10 by our DFT code, on one shifted k-point, with the ions' part from the harmonic modes at Γ. One soft mode can dominate that part in a cell.", "known_error": "These weren't checked against measurements, and defect levels in a quenched cell's gap can inflate them. In 99 chalcogenide cells the electronic constant was a median 6% above that of a method in VASP, and the static one 9%. In this cell, the program warned that the k-points may be too few for this response.", "electronic_dielectric_constant": 7.04, "static_dielectric_constant": 10.8, "mean_born_charges_e": {"As": 1.22, "Se": -1.33, "Si": 2.41, "Te": -0.37}}, "run_times": ["r²SCAN+rVV10 relaxation, perturbation theory with a field and Allen–Feldman sums in our DFT code (102 atoms): 1,138 s on 16 vCPUs (AMD EPYC)."]}